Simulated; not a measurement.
{"formula": "Sc2ZrNi4Ge2Si2", "space_group": "Immm", "property": "plasma frequency and Fermi velocity", "method": {"name": "r²SCAN", "program": "The DFT code and BoltzTraP2 26.3.1", "known_error": "In our tests on 28 metals, its plasma frequencies missed the measured ones by 13% in the median and were mostly too high, most of all in the magnets Fe and FeSn, at 1.7 and 2.6 times the measured."}, "notes": ["BoltzTraP2 interpolated the bands from 221 irreducible k-points. The sums over the Fermi surface are at 300 K, without spin–orbit coupling. The plasma frequency is Drude's, unscreened. All electrons are taken to have one mean free path λ, which isn't calculated. Correlations that make electrons heavier are left out."], "values": {"plasma_frequency_eV": 2.61, "rms_fermi_velocity_1e5_m_per_s": 2.32, "resistivity_times_mean_free_path_1e-16_ohm_m2": 19.1, "lowest_plasma_frequency_eV": 2.02, "highest_plasma_frequency_eV": 3.04, "resistivity_times_mean_free_path_along_best_axis_1e-16_ohm_m2": 15.5, "resistivity_times_mean_free_path_along_worst_axis_1e-16_ohm_m2": 31.8}, "structure": {"cell": {"a": 3.88, "b": 6.478, "c": 12.713}, "sites": [["Sc", "4i", 0, 0, 0.3742], ["Zr", "2b", 0, 0.5, 0.5], ["Ni", "8l", 0, 0.1965, 0.1725], ["Ge", "4j", 0.5, 0, 0.219], ["Si", "4g", 0, 0.3078, 0]], "relaxed_in": "r²SCAN", "starting_structure": "a calculated one from the Open Quantum Materials Database"}, "ground_state": {"method": "r²SCAN", "program": "dft", "energy_above_hull_meV_per_atom": 70, "magnetic_order": "none"}, "notes_on_the_results": {"notes": ["The plasma frequency is 3.04 eV along a, 2.68 along c and 2.02 along b, with a root mean square of 2.61. On their own k-mesh, these sums have 0.71 states per eV and atom at the Fermi level.", "The resistivity times λ is 15.5 × 10⁻¹⁶ Ω m² along c, 16.2 along a and 31.8 along b, with a harmonic mean of 19.1."]}, "run_times": {"this_property": ["r²SCAN single point with band energies, 3 runs (11 atoms, 288 k-points): from 8 s (bands at 93 k-points) to 14 s (bands at 221 k-points) on 16 vCPUs, summing to 32 s.", "BoltzTraP2, band interpolation and Boltzmann transport, 2 runs (11 atoms, 6 bands): 3 s (93 irreducible k-points) and 3 s (221 irreducible k-points) on 4 vCPUs (AMD EPYC).", "Together these used 8.9 vCPU-minutes."]}}